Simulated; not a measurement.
{"series": "exchange with a surface group, as the face changes (reaction: GeH₃SiH₃(g) + H* → GeH₃* + SiH₄(g); crystal: Ge; cover of the other sites: H; at a surface Ge atom)", "what_changes": "the face", "about": "These values are gathered from the members' own records, and the series may have further members that aren't given here. A pair of members is compared in the methods that have both. The methods disagree on it if two put it in opposite orders, each by more than any stated margin, and it's otherwise too close to tell if one is within that margin. Signs are counted likewise. A percentage is null where the mean size is within the margin. Agreement between methods doesn't show that they're right.", "quantities": [{"quantity": "the barrier from the lowest earlier minimum on the surface to the saddle, in eV", "methods_and_checks": ["Plane-wave PAW DFT on slabs in the DFT code, with no zero-point terms. A learned potential proposed the structures, r²SCAN+rVV10 converged them, and any other method is a single point on those. This sort of step hasn't been checked against measurements. Where 17 of our saddles' energies from the gas were set against experiments, mostly for small molecules on silicon and metals, r²SCAN+rVV10 was off by 0.38 eV on average (70% of their mean size), and too low in 16. On the same structures the error was 0.30 eV (55%) in rev-vdW-DF2, 0.28 eV (51%) in RPBE. RPBE has no dispersion term, so can put a state that dispersion binds, as it does a large adsorbed molecule, far too high. The methods' agreement is therefore also counted without it. A value “on a cluster” is a hybrid's on the slab, corrected to the named method on a cluster that is cut from it, and so isn't independent of that hybrid's."], "members": [{"member": "(001)-2×1", "note": "Only a part of the step has a saddle."}, {"member": "(110)", "r²SCAN+rVV10": 1.46, "CCSD(T) on a cluster": 1.59, "HSE06-D3(BJ)": 1.5, "rev-vdW-DF2": 1.36, "RPBE": 1.41, "ωB97M-V": 1.55}, {"member": "(111)", "r²SCAN+rVV10": 1.46, "CCSD(T) on a cluster": 1.6, "HSE06-D3(BJ)": 1.53, "rev-vdW-DF2": 1.35, "RPBE": 1.4, "ωB97M-V": 1.61}], "agreement": {"margin": 0.03, "all methods but CCSD(T) on a cluster and RPBE": {"on_each_member's_sign": {"agree": 2, "disagree": 0}, "on_each_pair's_order": {"agree": 0, "disagree": 0, "too_close_to_tell": 1}}, "all methods": {"on_each_member's_sign": {"agree": 2, "disagree": 0}, "on_each_pair's_order": {"agree": 0, "disagree": 0, "too_close_to_tell": 1}}, "HSE06-D3(BJ) against r²SCAN+rVV10": {"on_each_member's_sign": {"agree": 2, "disagree": 0}, "on_each_pair's_order": {"agree": 0, "disagree": 0, "too_close_to_tell": 1}, "mean_difference": 0.055, "mean_absolute_difference_as_percent_of_the_mean_size": 3.8, "mean_absolute_difference_in_changes_between_members_as_percent_of_their_mean_size": null}, "rev-vdW-DF2 against r²SCAN+rVV10": {"on_each_member's_sign": {"agree": 2, "disagree": 0}, "on_each_pair's_order": {"agree": 0, "disagree": 0, "too_close_to_tell": 1}, "mean_difference": -0.105, "mean_absolute_difference_as_percent_of_the_mean_size": 7.2, "mean_absolute_difference_in_changes_between_members_as_percent_of_their_mean_size": null}, "ωB97M-V against r²SCAN+rVV10": {"on_each_member's_sign": {"agree": 2, "disagree": 0}, "on_each_pair's_order": {"agree": 0, "disagree": 0, "too_close_to_tell": 1}, "mean_difference": 0.12, "mean_absolute_difference_as_percent_of_the_mean_size": 8.2, "mean_absolute_difference_in_changes_between_members_as_percent_of_their_mean_size": null}, "CCSD(T) on a cluster against r²SCAN+rVV10": {"on_each_member's_sign": {"agree": 2, "disagree": 0}, "on_each_pair's_order": {"agree": 0, "disagree": 0, "too_close_to_tell": 1}, "mean_difference": 0.135, "mean_absolute_difference_as_percent_of_the_mean_size": 9.2, "mean_absolute_difference_in_changes_between_members_as_percent_of_their_mean_size": null}, "RPBE against r²SCAN+rVV10": {"on_each_member's_sign": {"agree": 2, "disagree": 0}, "on_each_pair's_order": {"agree": 0, "disagree": 0, "too_close_to_tell": 1}, "mean_difference": -0.055, "mean_absolute_difference_as_percent_of_the_mean_size": 3.8, "mean_absolute_difference_in_changes_between_members_as_percent_of_their_mean_size": null}}}, {"quantity": "the largest rise on the whole way from the reactants to the products, any desorption included, in eV", "methods_and_checks": ["Plane-wave PAW DFT on slabs in the DFT code, with no zero-point terms. A learned potential proposed the structures, r²SCAN+rVV10 converged them, and any other method is a single point on those. This sort of step hasn't been checked against measurements. Where 17 of our saddles' energies from the gas were set against experiments, mostly for small molecules on silicon and metals, r²SCAN+rVV10 was off by 0.38 eV on average (70% of their mean size), and too low in 16. On the same structures the error was 0.30 eV (55%) in rev-vdW-DF2, 0.28 eV (51%) in RPBE. RPBE has no dispersion term, so can put a state that dispersion binds, as it does a large adsorbed molecule, far too high. The methods' agreement is therefore also counted without it. A value “on a cluster” is a hybrid's on the slab, corrected to the named method on a cluster that is cut from it, and so isn't independent of that hybrid's."], "members": [{"member": "(001)-2×1", "note": "Its own record lists a doubt. One of its bonds parts where no saddle was located, so its value may be too low.", "r²SCAN+rVV10": 1.53, "CCSD(T) on a cluster": 1.64, "HSE06-D3(BJ)": 1.56, "rev-vdW-DF2": 1.41, "RPBE": 1.83, "ωB97M-V": 1.61}, {"member": "(110)", "r²SCAN+rVV10": 1.46, "CCSD(T) on a cluster": 1.59, "HSE06-D3(BJ)": 1.5, "rev-vdW-DF2": 1.36, "RPBE": 1.58, "ωB97M-V": 1.55}, {"member": "(111)", "r²SCAN+rVV10": 1.46, "CCSD(T) on a cluster": 1.6, "HSE06-D3(BJ)": 1.53, "rev-vdW-DF2": 1.35, "RPBE": 1.59, "ωB97M-V": 1.61}], "agreement": {"margin": 0.03, "all methods but CCSD(T) on a cluster and RPBE": {"on_each_member's_sign": {"agree": 3, "disagree": 0}, "on_each_pair's_order": {"agree": 1, "disagree": 0, "too_close_to_tell": 2}}, "all methods": {"on_each_member's_sign": {"agree": 3, "disagree": 0}, "on_each_pair's_order": {"agree": 1, "disagree": 0, "too_close_to_tell": 2}}, "HSE06-D3(BJ) against r²SCAN+rVV10": {"on_each_member's_sign": {"agree": 3, "disagree": 0}, "on_each_pair's_order": {"agree": 1, "disagree": 0, "too_close_to_tell": 2}, "mean_difference": 0.0467, "mean_absolute_difference_as_percent_of_the_mean_size": 3.1, "mean_absolute_difference_in_changes_between_members_as_percent_of_their_mean_size": 57.1}, "rev-vdW-DF2 against r²SCAN+rVV10": {"on_each_member's_sign": {"agree": 3, "disagree": 0}, "on_each_pair's_order": {"agree": 2, "disagree": 0, "too_close_to_tell": 1}, "mean_difference": -0.11, "mean_absolute_difference_as_percent_of_the_mean_size": 7.4, "mean_absolute_difference_in_changes_between_members_as_percent_of_their_mean_size": 28.6}, "ωB97M-V against r²SCAN+rVV10": {"on_each_member's_sign": {"agree": 3, "disagree": 0}, "on_each_pair's_order": {"agree": 1, "disagree": 0, "too_close_to_tell": 2}, "mean_difference": 0.107, "mean_absolute_difference_as_percent_of_the_mean_size": 7.2, "mean_absolute_difference_in_changes_between_members_as_percent_of_their_mean_size": 100.0}, "CCSD(T) on a cluster against r²SCAN+rVV10": {"on_each_member's_sign": {"agree": 3, "disagree": 0}, "on_each_pair's_order": {"agree": 2, "disagree": 0, "too_close_to_tell": 1}, "mean_difference": 0.127, "mean_absolute_difference_as_percent_of_the_mean_size": 8.5, "mean_absolute_difference_in_changes_between_members_as_percent_of_their_mean_size": 42.9}, "RPBE against r²SCAN+rVV10": {"on_each_member's_sign": {"agree": 3, "disagree": 0}, "on_each_pair's_order": {"agree": 2, "disagree": 0, "too_close_to_tell": 1}, "mean_difference": 0.183, "mean_absolute_difference_as_percent_of_the_mean_size": 12.4, "mean_absolute_difference_in_changes_between_members_as_percent_of_their_mean_size": 257.1}}}, {"quantity": "the saddle's energy from the gas, in eV", "methods_and_checks": ["Plane-wave PAW DFT on slabs in the DFT code, with no zero-point terms. A learned potential proposed the structures, r²SCAN+rVV10 converged them, and any other method is a single point on those. This sort of step hasn't been checked against measurements. Where 17 of our saddles' energies from the gas were set against experiments, mostly for small molecules on silicon and metals, r²SCAN+rVV10 was off by 0.38 eV on average (70% of their mean size), and too low in 16. On the same structures the error was 0.30 eV (55%) in rev-vdW-DF2, 0.28 eV (51%) in RPBE. RPBE has no dispersion term, so can put a state that dispersion binds, as it does a large adsorbed molecule, far too high. The methods' agreement is therefore also counted without it. A value “on a cluster” is a hybrid's on the slab, corrected to the named method on a cluster that is cut from it, and so isn't independent of that hybrid's."], "members": [{"member": "(001)-2×1", "note": "Only a part of the step has a saddle."}, {"member": "(110)", "r²SCAN+rVV10": 1.22, "CCSD(T) on a cluster": 1.28, "HSE06-D3(BJ)": 1.14, "rev-vdW-DF2": 1.12, "RPBE": 1.58, "ωB97M-V": 1.24}, {"member": "(111)", "r²SCAN+rVV10": 1.26, "CCSD(T) on a cluster": 1.31, "HSE06-D3(BJ)": 1.17, "rev-vdW-DF2": 1.14, "RPBE": 1.59, "ωB97M-V": 1.33}], "agreement": {"margin": 0.03, "all methods but CCSD(T) on a cluster and RPBE": {"on_each_member's_sign": {"agree": 2, "disagree": 0}, "on_each_pair's_order": {"agree": 0, "disagree": 0, "too_close_to_tell": 1}}, "all methods": {"on_each_member's_sign": {"agree": 2, "disagree": 0}, "on_each_pair's_order": {"agree": 0, "disagree": 0, "too_close_to_tell": 1}}, "HSE06-D3(BJ) against r²SCAN+rVV10": {"on_each_member's_sign": {"agree": 2, "disagree": 0}, "on_each_pair's_order": {"agree": 0, "disagree": 0, "too_close_to_tell": 1}, "mean_difference": -0.085, "mean_absolute_difference_as_percent_of_the_mean_size": 6.9, "mean_absolute_difference_in_changes_between_members_as_percent_of_their_mean_size": 25.0}, "rev-vdW-DF2 against r²SCAN+rVV10": {"on_each_member's_sign": {"agree": 2, "disagree": 0}, "on_each_pair's_order": {"agree": 0, "disagree": 0, "too_close_to_tell": 1}, "mean_difference": -0.11, "mean_absolute_difference_as_percent_of_the_mean_size": 8.9, "mean_absolute_difference_in_changes_between_members_as_percent_of_their_mean_size": 50.0}, "ωB97M-V against r²SCAN+rVV10": {"on_each_member's_sign": {"agree": 2, "disagree": 0}, "on_each_pair's_order": {"agree": 1, "disagree": 0}, "mean_difference": 0.045, "mean_absolute_difference_as_percent_of_the_mean_size": 3.6, "mean_absolute_difference_in_changes_between_members_as_percent_of_their_mean_size": 125.0}, "CCSD(T) on a cluster against r²SCAN+rVV10": {"on_each_member's_sign": {"agree": 2, "disagree": 0}, "on_each_pair's_order": {"agree": 0, "disagree": 0, "too_close_to_tell": 1}, "mean_difference": 0.055, "mean_absolute_difference_as_percent_of_the_mean_size": 4.4, "mean_absolute_difference_in_changes_between_members_as_percent_of_their_mean_size": 25.0}, "RPBE against r²SCAN+rVV10": {"on_each_member's_sign": {"agree": 2, "disagree": 0}, "on_each_pair's_order": {"agree": 0, "disagree": 0, "too_close_to_tell": 1}, "mean_difference": 0.345, "mean_absolute_difference_as_percent_of_the_mean_size": 27.8, "mean_absolute_difference_in_changes_between_members_as_percent_of_their_mean_size": 75.0}}}, {"quantity": "the adsorption energy, in eV", "methods_and_checks": ["Plane-wave PAW DFT on slabs in the DFT code, with no zero-point terms. A learned potential proposed the structures, r²SCAN+rVV10 converged them, and any other method is a single point on those. This sort of step hasn't been checked against measurements. Where 17 of our saddles' energies from the gas were set against experiments, mostly for small molecules on silicon and metals, r²SCAN+rVV10 was off by 0.38 eV on average (70% of their mean size), and too low in 16. On the same structures the error was 0.30 eV (55%) in rev-vdW-DF2, 0.28 eV (51%) in RPBE. RPBE has no dispersion term, so can put a state that dispersion binds, as it does a large adsorbed molecule, far too high. The methods' agreement is therefore also counted without it. A value “on a cluster” is a hybrid's on the slab, corrected to the named method on a cluster that is cut from it, and so isn't independent of that hybrid's."], "members": [{"member": "(001)-2×1", "note": "Its own record lists a doubt.", "r²SCAN+rVV10": -0.37, "CCSD(T) on a cluster": -0.51, "HSE06-D3(BJ)": -0.57, "rev-vdW-DF2": -0.33, "RPBE": 0.37, "ωB97M-V": -0.51}, {"member": "(110)", "r²SCAN+rVV10": -0.24, "CCSD(T) on a cluster": -0.31, "HSE06-D3(BJ)": -0.36, "rev-vdW-DF2": -0.23, "RPBE": 0.17, "ωB97M-V": -0.31}, {"member": "(111)", "r²SCAN+rVV10": -0.21, "CCSD(T) on a cluster": -0.29, "HSE06-D3(BJ)": -0.36, "rev-vdW-DF2": -0.21, "RPBE": 0.18, "ωB97M-V": -0.28}], "agreement": {"margin": 0.03, "all methods but CCSD(T) on a cluster and RPBE": {"on_each_member's_sign": {"agree": 3, "disagree": 0}, "on_each_pair's_order": {"agree": 2, "disagree": 0, "too_close_to_tell": 1}}, "all methods": {"on_each_member's_sign": {"agree": 0, "disagree": 3}, "on_each_pair's_order": {"agree": 0, "disagree": 2, "too_close_to_tell": 1}}, "HSE06-D3(BJ) against r²SCAN+rVV10": {"on_each_member's_sign": {"agree": 3, "disagree": 0}, "on_each_pair's_order": {"agree": 2, "disagree": 0, "too_close_to_tell": 1}, "mean_difference": -0.157, "mean_absolute_difference_as_percent_of_the_mean_size": 57.3, "mean_absolute_difference_in_changes_between_members_as_percent_of_their_mean_size": 50.0}, "rev-vdW-DF2 against r²SCAN+rVV10": {"on_each_member's_sign": {"agree": 3, "disagree": 0}, "on_each_pair's_order": {"agree": 2, "disagree": 0, "too_close_to_tell": 1}, "mean_difference": 0.0167, "mean_absolute_difference_as_percent_of_the_mean_size": 6.1, "mean_absolute_difference_in_changes_between_members_as_percent_of_their_mean_size": 25.0}, "ωB97M-V against r²SCAN+rVV10": {"on_each_member's_sign": {"agree": 3, "disagree": 0}, "on_each_pair's_order": {"agree": 2, "disagree": 0, "too_close_to_tell": 1}, "mean_difference": -0.0933, "mean_absolute_difference_as_percent_of_the_mean_size": 34.1, "mean_absolute_difference_in_changes_between_members_as_percent_of_their_mean_size": 43.8}, "CCSD(T) on a cluster against r²SCAN+rVV10": {"on_each_member's_sign": {"agree": 3, "disagree": 0}, "on_each_pair's_order": {"agree": 2, "disagree": 0, "too_close_to_tell": 1}, "mean_difference": -0.0967, "mean_absolute_difference_as_percent_of_the_mean_size": 35.4, "mean_absolute_difference_in_changes_between_members_as_percent_of_their_mean_size": 43.8}, "RPBE against r²SCAN+rVV10": {"on_each_member's_sign": {"agree": 0, "disagree": 3}, "on_each_pair's_order": {"agree": 0, "disagree": 2, "too_close_to_tell": 1}, "mean_difference": 0.513, "mean_absolute_difference_as_percent_of_the_mean_size": 187.8, "mean_absolute_difference_in_changes_between_members_as_percent_of_their_mean_size": 218.7}}}, {"quantity": "the reaction energy, in eV", "methods_and_checks": ["Plane-wave PAW DFT on slabs in the DFT code, with no zero-point terms. A learned potential proposed the structures, r²SCAN+rVV10 converged them, and any other method is a single point on those. This sort of step hasn't been checked against measurements. Where 17 of our saddles' energies from the gas were set against experiments, mostly for small molecules on silicon and metals, r²SCAN+rVV10 was off by 0.38 eV on average (70% of their mean size), and too low in 16. On the same structures the error was 0.30 eV (55%) in rev-vdW-DF2, 0.28 eV (51%) in RPBE. RPBE has no dispersion term, so can put a state that dispersion binds, as it does a large adsorbed molecule, far too high. The methods' agreement is therefore also counted without it. A value “on a cluster” is a hybrid's on the slab, corrected to the named method on a cluster that is cut from it, and so isn't independent of that hybrid's."], "members": [{"member": "(001)-2×1", "note": "Its own record lists a doubt.", "r²SCAN+rVV10": -0.4, "CCSD(T) on a cluster": -0.46, "HSE06-D3(BJ)": -0.49, "rev-vdW-DF2": -0.43, "RPBE": -0.22, "ωB97M-V": -0.43}, {"member": "(110)", "r²SCAN+rVV10": -0.36, "CCSD(T) on a cluster": -0.43, "HSE06-D3(BJ)": -0.46, "rev-vdW-DF2": -0.37, "RPBE": -0.07, "ωB97M-V": -0.41}, {"member": "(111)", "r²SCAN+rVV10": -0.42, "CCSD(T) on a cluster": -0.5, "HSE06-D3(BJ)": -0.53, "rev-vdW-DF2": -0.45, "RPBE": -0.2, "ωB97M-V": -0.47}], "agreement": {"margin": 0.03, "all methods but CCSD(T) on a cluster and RPBE": {"on_each_member's_sign": {"agree": 3, "disagree": 0}, "on_each_pair's_order": {"agree": 1, "disagree": 0, "too_close_to_tell": 2}}, "all methods": {"on_each_member's_sign": {"agree": 3, "disagree": 0}, "on_each_pair's_order": {"agree": 1, "disagree": 0, "too_close_to_tell": 2}}, "HSE06-D3(BJ) against r²SCAN+rVV10": {"on_each_member's_sign": {"agree": 3, "disagree": 0}, "on_each_pair's_order": {"agree": 1, "disagree": 0, "too_close_to_tell": 2}, "mean_difference": -0.1, "mean_absolute_difference_as_percent_of_the_mean_size": 25.4, "mean_absolute_difference_in_changes_between_members_as_percent_of_their_mean_size": 33.3}, "rev-vdW-DF2 against r²SCAN+rVV10": {"on_each_member's_sign": {"agree": 3, "disagree": 0}, "on_each_pair's_order": {"agree": 2, "disagree": 0, "too_close_to_tell": 1}, "mean_difference": -0.0233, "mean_absolute_difference_as_percent_of_the_mean_size": 5.9, "mean_absolute_difference_in_changes_between_members_as_percent_of_their_mean_size": 33.3}, "ωB97M-V against r²SCAN+rVV10": {"on_each_member's_sign": {"agree": 3, "disagree": 0}, "on_each_pair's_order": {"agree": 1, "disagree": 0, "too_close_to_tell": 2}, "mean_difference": -0.0433, "mean_absolute_difference_as_percent_of_the_mean_size": 11.0, "mean_absolute_difference_in_changes_between_members_as_percent_of_their_mean_size": 33.3}, "CCSD(T) on a cluster against r²SCAN+rVV10": {"on_each_member's_sign": {"agree": 3, "disagree": 0}, "on_each_pair's_order": {"agree": 1, "disagree": 0, "too_close_to_tell": 2}, "mean_difference": -0.07, "mean_absolute_difference_as_percent_of_the_mean_size": 17.8, "mean_absolute_difference_in_changes_between_members_as_percent_of_their_mean_size": 33.3}, "RPBE against r²SCAN+rVV10": {"on_each_member's_sign": {"agree": 3, "disagree": 0}, "on_each_pair's_order": {"agree": 2, "disagree": 0, "too_close_to_tell": 1}, "mean_difference": 0.23, "mean_absolute_difference_as_percent_of_the_mean_size": 58.5, "mean_absolute_difference_in_changes_between_members_as_percent_of_their_mean_size": 183.3}}}]}